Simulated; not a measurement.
{"formula": "Sr3Zn4Sn4", "space_group": "Immm", "property": "optical response and colour of a metal", "method": {"name": "r²SCAN", "program": "dft", "known_error": "In our tests on 21 metals, its reflectance near 633 nm missed the measured one by 4 percentage points in the median, but by 19 to 28 in copper, TiN and AuAl₂, and in an earlier test by 38 in VN."}, "notes": ["The spectrum is that of independent particles, without local fields or spin–orbit coupling. The free electrons' damping isn't calculated, but taken as 0.1 eV. The transitions between bands are smeared by 0.1 eV, and their lifetimes, which would smooth peaks and dips, are left out.", "A reflectance is a flat surface's at normal incidence, and the colour is that of its mirror reflection in daylight. They and ε are means over polarisations. The film is free-standing and has that mean ε, and the sunlight is AM1.5G. The sphere is far smaller than the wavelength, and a value for a range is a mean over photon energy. The dip is the lowest clear local minimum from 390 to 750 nm, and its place is only rough.", "The lowest plasmon is taken as the first energy at which ε₁ rises through zero with an ε₂ under 2, or under 5 if that zero is sharp. The strongest peak of energy loss can lie far higher. Over 8 eV ε₁ often grazes zero, so the plasmon can be many eV wide, and another zero could have counted. Its energy hasn't been tested against measurement."], "caution": "The crystal's structure or ground state is in some doubt; see the notes after the results.", "structure": {"cell": {"a": 4.577, "b": 4.695, "c": 27.229}, "sites": [["Sr", "2a", 0, 0, 0], ["Sr", "4j", 0.5, 0, 0.1445], ["Zn", "4i", 0, 0, 0.4546], ["Zn", "4j", 0.5, 0, 0.3094], ["Sn", "4i", 0, 0, 0.2493], ["Sn", "4j", 0.5, 0, 0.4055]], "relaxed_in": "r²SCAN", "starting_structure": "a calculated one from the Alexandria database"}, "values": {"unscreened_plasma_energy_of_free_electrons_eV": 3.66, "least_unscreened_plasma_energy_over_polarisations_eV": 2.0, "polarisation_of_plasmon_and_onset": "along b", "lowest_plasmon_eV": 11.5, "interband_onset_eV": null, "reflectance_percent": {"450 nm": 47, "550 nm": 46, "633 nm": 53, "650 nm": 54}, "permittivity_at_633_nm": {"ε1": -1.1, "ε2": 18}, "dip_in_reflectance": {"wavelength_nm": 560, "reflectance_percent": 45}, "interband_ε2": {"0.5 eV": 45, "0.75 eV": 30, "1 eV": 23, "1.25 eV": 14, "1.5 eV": 16, "2 eV": 16, "3 eV": 15, "5 eV": 5.8}, "plasmonic_quality_−ε1/ε2_at_633_nm": 0.06, "colour_CIELAB": {"L*": 74, "a*": 3, "b*": -1, "C*": 3}, "sunlight_absorbed_by_an_opaque_piece_percent": 45, "daylight_through_a_10_nm_film_percent": 28, "width_of_hyperbolic_range_eV": 0.05, "absorption_of_a_small_sphere_in_water_um2_per_um3": {"400 to 700 nm": 16, "700 to 1350 nm": 6.9}, "mean_interband_ε2_from_800_to_2500_nm": 24}, "ground_state": {"method": "r²SCAN", "program": "dft", "energy_above_hull_meV_per_atom": 46, "magnetic_order": "none"}, "notes_on_the_results": {"notes": ["The free electrons' plasma energy is 3.66 eV (4.1 along a, 4.3 along b and 2.0 along c). The plasmon is given for light polarised along b, where the crystal conducts best. That polarisation's ε₁ first rises through zero at 2.18 eV, but with an ε₂ of 7.7 that is too damped to count as a plasmon. The lowest zero that is sharp, or has little loss, is the plasmon at 11.50 eV.", "Up to 8 eV, the mean ε₂ of the transitions between bands has a local peak of 21 at 1.8 eV. For light polarised along b, the ε₂ of the transitions between bands is already over 1 at 0.3 eV, the lowest energy that is looked at, so no onset is given. A clear window, in which it stays under 1 just above the plasmon, is looked for only where the plasmon lies under 5 eV.", "At 633 nm, depending on the polarisation, it reflects 56% along a, 47% along b and 55% along c, a contrast of 9 points.", "The absorption of a small sphere of it in water has no strong, clear peak between 0.5 and 5 eV, but rises to 91 μm² per μm³ by 5 eV. The sphere's plasmon needs ε₁ near −3.5 and a small ε₂.", "From 1.30 eV to 1.35 eV the crystal is hyperbolic: ε₁ is negative for one polarisation and positive for another, and in both larger in size than ε₂. The loss matters least at 1.32 eV, where ε is −0.22 + 18i along a, −14 + 10i along b and 16 + 16i along c. Its lower end is set by the positive ε₁, and just beyond it ε is 15 + 15i along c. Its upper end is set by the positive ε₁, and just beyond it ε is 17 + 17i along c.", "The remaining notes are on the crystal's structure and ground state.", "Another structure of this formula, one from Alexandria in space group Immm too but with its atoms arranged differently, lies 25 meV per atom below the crystal."]}, "run_times": {"this_property": ["r²SCAN single point with independent-particle optics (11 atoms, 200 k-points, 164 bands, k·p interpolation between the k-points): 3.2 min on 4 vCPUs (AMD EPYC)."]}}